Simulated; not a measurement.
{"formula": "Co2RuAlC", "space_group": "P4/mmm", "property": "magnetic ground state among collinear orders", "method": {"name": "r²SCAN", "program": "dft", "known_error": "On metals of V to Ni other than oxides and halides in our tests, it told rightly whether a magnet has a net moment or is an antiferromagnet in 82 of 96, made strong magnets' net moments 14% too large on average, and gave moments to 13 of 22 that have no magnetic order. Its competing phases and elements may have used any of our builds. Put on one zero, their energies agreed within 0.13 meV per atom in nine of ten, but about one magnetic run in fifty ended in another state."}, "notes": ["The moments are spins alone, and a site's is that within a sphere whose radius is about 0.4 of its atom's shortest bond.", "r²SCAN puts the magnetic metals Cr, Fe and Co too low in energy beside many of their compounds, so one that has been made can seem unstable, most of all where that element is among its competing phases.", "Plain r²SCAN's moments in the antiferromagnetic metals that we tested were about right where the measured ones are large, but 1 to 2 μB too high where those are about 2 μB or less. Plain r²SCAN also gives moments, small or large, to many metals that have no magnetic order."], "caution": "Some of these results are doubtful; see the notes after them.", "values": {"magnetic_order": "antiferromagnetic", "kind_of_order_is_decided_in_this_method": true, "net_moment_μB_per_formula_unit": 0.0, "site_moments_μB": {"Co": [1.04, -1.04]}, "list_of_orders": [{"order": "the ground state's order (spins opposed in none of the Co–Co pairs at 2.64 Å, none of the other Co–Co pairs at 3.73 Å and all of the Co–Co pairs at 3.97 Å)", "energy_meV_per_magnetic_atom": -35}, {"order": "parallel spins", "energy_meV_per_magnetic_atom": 0}, {"order": "spins opposed in half of the Co–Co pairs at 2.64 Å, all of the other Co–Co pairs at 3.73 Å and none of the Co–Co pairs at 3.97 Å", "energy_meV_per_magnetic_atom": 27}, {"order": "spins opposed in all of the Co–Co pairs at 2.64 Å, none of the other Co–Co pairs at 3.73 Å and all of the Co–Co pairs at 3.97 Å (0.2 μB on Co)", "energy_meV_per_magnetic_atom": 88}]}, "structure": {"cell": {"a": 3.739, "c": 3.971}, "sites": [["Co", "2e", 0, 0.5, 0.5], ["Ru", "1a", 0, 0, 0], ["Al", "1c", 0.5, 0.5, 0], ["C", "1b", 0, 0, 0.5]], "relaxed_in": "r²SCAN", "starting_structure": "a calculated one from the Alexandria database"}, "ground_state": {"method": "r²SCAN", "program": "dft", "energy_above_hull_meV_per_atom": 148}, "notes_on_the_results": {"notes": ["By their coarse meshes of k-points, the list's energies can be several meV off.", "Spins are parallel out to 3.74 Å, and opposed in all of the Co–Co pairs at 3.97 Å and in all at 4.77 Å. The spins form alternating (001) layers, 4.0 Å apart.", "This is the lowest state found from nine collinear starts. The list's distances and energies, per Co, are from rougher runs with fewer k-points, on the structure relaxed from parallel spins. With the two compared states relaxed and with the full k-points, this state lies 37 meV per Co below parallel spins. The list leaves out further states, from +57 up."]}}